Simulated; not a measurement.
{"formula": "Sc3In2Se6", "space_group": "C2/m", "property": "electric field gradients and quadrupole couplings", "method": {"name": "r²SCAN+rVV10", "program": "dft", "known_error": "In our tests on 74 crystals, 83 quadrupole couplings of various elements lay typically 10% from the measured ones, and within 25% four times in five, though small ones can be far off."}, "notes": ["The gradients are for atoms at rest. Vzz is the tensor's principal value of largest size. A coupling is the size of eQVzz/h, for the isotope's tabulated quadrupole moment Q (Stone, IAEA, INDC(NDS)-0833, 2021). A site's number counts its element's sites in the structure's order.", "Spin–orbit coupling is left out, which can move the gradients at and beside In. In our tests it moved some heavy elements' by next to nothing, and Bi's in Bi₂Se₃ by over half."], "structure": {"cell": {"a": 6.722, "b": 11.636, "c": 7.433, "beta": 107.62}, "sites": [["Sc", "2a", 0, 0, 0], ["Sc", "4g", 0, 0.3322, 0], ["In", "4h", 0, 0.1661, 0.5], ["Se", "4i", 0.2588, 0, 0.7869], ["Se", "8j", 0.2378, 0.168, 0.217]], "relaxed_in": "r²SCAN+rVV10", "starting_structure": "a calculated one from the Alexandria database"}, "values": {"sites": {"Sc1": {"Vzz_1e21_V_per_m2": -1.72, "asymmetry": 0.18, "isotope": "45Sc", "quadrupole_coupling_size_MHz": 9.14, "highest_NQR_line_MHz": 1.95}, "Sc2": {"Vzz_1e21_V_per_m2": 0.86, "asymmetry": 0.24, "isotope": "45Sc", "quadrupole_coupling_size_MHz": 4.55, "highest_NQR_line_MHz": 0.97}, "In": {"Vzz_1e21_V_per_m2": -2.16, "asymmetry": 0.08, "Vzz_axis": "at 46° to its shortest bond (to Se)", "isotope": "115In", "quadrupole_coupling_size_MHz": 40.3, "highest_NQR_line_MHz": 6.72}, "Se1": {"Vzz_1e21_V_per_m2": 10.6, "asymmetry": 0.74}, "Se2": {"Vzz_1e21_V_per_m2": 9.88, "asymmetry": 0.78}}}, "ground_state": {"method": "r²SCAN+rVV10", "program": "dft", "energy_above_hull_meV_per_atom": 70, "magnetic_order": "none"}, "notes_on_the_results": {"notes": ["By Löwdin's projections, In's p orbital along the axis of Vzz holds 0.43 electrons, and the two across it 0.38 each on average. These counts move charge from anions to cations, so they compare only between sites with like neighbours, and to about 0.03 electron. In our tests an imbalance of under 0.2 electron followed the gradient poorly.", "At Sc1, Sc2, Se1 and Se2, a coarser mesh of k-points may change the gradient by up to a quarter, or by 0.04 × 10²¹ V/m² where it is small."]}, "run_times": {"this_property": ["r²SCAN+rVV10 single point with electric field gradients, 2 runs (11 atoms): 19 s (360 k-points) and 27 s (672 k-points) on 16 vCPUs (AMD EPYC).", "r²SCAN+rVV10 single point (11 atoms, 360 k-points): 27 s on 16 vCPUs (AMD EPYC).", "Together these used 19 vCPU-minutes."]}}